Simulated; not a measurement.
{"formula": "CuSb", "space_group": "P6_3/mmc", "property": "plasma frequency and Fermi velocity", "method": {"name": "r²SCAN", "program": "The DFT code and BoltzTraP2 26.3.1", "known_error": "In our tests on 28 metals, its plasma frequencies missed the measured ones by 13% in the median and were mostly too high, most of all in the magnets Fe and FeSn, at 1.7 and 2.6 times the measured."}, "notes": ["BoltzTraP2 interpolated the bands from 3496 irreducible k-points. The sums over the Fermi surface are at 300 K, without spin–orbit coupling. The plasma frequency is Drude's, unscreened. All electrons are taken to have one mean free path λ, which isn't calculated. Correlations that make electrons heavier are left out."], "structure": {"cell": {"a": 4.18, "c": 5.093}, "sites": [["Cu", "2a", 0, 0, 0], ["Sb", "2c", "1/3", "2/3", 0.25]], "relaxed_in": "r²SCAN", "starting_structure": "a calculated one from the Alexandria database"}, "values": {"plasma_frequency_eV": 7.66, "rms_fermi_velocity_1e5_m_per_s": 9.9, "resistivity_times_mean_free_path_1e-16_ohm_m2": 8.74, "lowest_plasma_frequency_eV": 7.51, "highest_plasma_frequency_eV": 7.94, "resistivity_times_mean_free_path_along_best_axis_1e-16_ohm_m2": 7.91, "resistivity_times_mean_free_path_along_worst_axis_1e-16_ohm_m2": 9.22}, "ground_state": {"method": "r²SCAN", "program": "dft", "energy_above_hull_meV_per_atom": 40, "magnetic_order": "none"}, "notes_on_the_results": {"notes": ["The plasma frequency is 7.51 eV in the ab plane and 7.94 along c, with a root mean square of 7.66. On their own k-mesh, these sums have 0.44 states per eV and atom at the Fermi level.", "The resistivity times λ is 9.22 × 10⁻¹⁶ Ω m² in the ab plane and 7.91 along c, with a harmonic mean of 8.74."]}, "run_times": {"this_property": ["r²SCAN single point with band energies, 7 runs (4 atoms, 800 k-points): from 9 s (bands at 80 k-points) to 16 s (bands at 520 k-points) on 4 vCPUs (AMD EPYC), summing to 83 s.", "r²SCAN single point with band energies, 3 runs (4 atoms, 800 k-points): from 9 s (bands at 1,344 k-points) to 10 s (bands at 1,748 k-points) on 16 vCPUs (AMD EPYC), summing to 29 s.", "BoltzTraP2, band interpolation and Boltzmann transport, 4 runs (4 atoms): from 11 s (5 bands, 80 irreducible k-points) to 29 s (6 bands, 1,344 irreducible k-points) on 4 vCPUs (AMD EPYC), summing to 67 s.", "BoltzTraP2, band interpolation and Boltzmann transport (4 atoms, 6 bands, 3,496 irreducible k-points): 93 s on 32 vCPUs (AMD EPYC).", "Together these used 67 vCPU-minutes."]}}